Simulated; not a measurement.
{"formula": "C17H15N2O3P", "space_group": "P-1", "property": "relaxed structure and formation energy", "method": {"name": "r²SCAN+rVV10", "program": "dft", "known_error": "On molecular and organic crystals with hydrogen in our tests, none with a Hubbard U, it put 14 formation energies 0.1 eV per atom below their measured enthalpies, and made volumes 5% too small, on average. Its competing phases and elements may have used any of our builds. Put on one zero, their energies agreed within 0.13 meV per atom in nine of ten, but about one magnetic run in fifty ended in another state."}, "notes": ["The hull is built from a list of measured and predicted phases of these elements, in the same method. Most of those were relaxed by a learned potential and then loosely by DFT, which in a few left the potential's cell as it was.", "The formation energy leaves out zero-point energy, which matters with so much hydrogen, and in our tests those of compounds rich in N–H bonds lay 0.06 to 0.19 eV per atom below their measured enthalpies.", "The cohesive energy is relative to free atoms, and not to free molecules.", "An organic compound can lie far above the hull and still keep, since its bonds change only over high barriers.", "The groups are judged by their atoms' distances, and leave out bonds to metals.", "A label such as C1 counts that element's sites, in the structure's order.", "The formation energy is relative to graphite, H₂ molecules, black P (measured enthalpies usually start from red P or else from white P, which lies higher), O₂ molecules and N₂ molecules.", "Our list of phases has no other structure of this formula, so none was compared.", "In a crystal of molecules, the gap in r²SCAN+rVV10 was typically 35 to 45% narrower than by G₀W₀ in our tests."], "structure": {"cell": {"a": 8.053, "b": 8.653, "c": 11.001, "alpha": 78.79, "beta": 84.88, "gamma": 74.46}, "sites": [["C", "2i", 0.015, 0.1553, 0.1095], ["C", "2i", 0.0409, 0.69, 0.9621], ["C", "2i", 0.0795, 0.4637, 0.7091], ["C", "2i", 0.1058, 0.9268, 0.8309], ["C", "2i", 0.1182, 0.5861, 0.6224], ["C", "2i", 0.2161, 0.6141, 0.9705], ["C", "2i", 0.2287, 0.9774, 0.3932], ["C", "2i", 0.239, 0.9946, 0.515], ["C", "2i", 0.2668, 0.0945, 0.2957], ["C", "2i", 0.2808, 0.8521, 0.8415], ["C", "2i", 0.2858, 0.1284, 0.5403], ["C", "2i", 0.2992, 0.5622, 0.6228], ["C", "2i", 0.3121, 0.2294, 0.3216], ["C", "2i", 0.3213, 0.2463, 0.4436], ["C", "2i", 0.3357, 0.6947, 0.9088], ["C", "2i", 0.3593, 0.4269, 0.7098], ["C", "2i", 0.4639, 0.658, 0.2564], ["H", "2i", 0.0391, 0.5708, 0.2611], ["H", "2i", 0.0278, 0.68, 0.5644], ["H", "2i", 0.0548, 0.3694, 0.9897], ["H", "2i", 0.0627, 0.0479, 0.7762], ["H", "2i", 0.1939, 0.8723, 0.3734], ["H", "2i", 0.2104, 0.9034, 0.5904], ["H", "2i", 0.2306, 0.8511, 0.0684], ["H", "2i", 0.2586, 0.4918, 0.0236], ["H", "2i", 0.2944, 0.1416, 0.6354], ["H", "2i", 0.3387, 0.3225, 0.2468], ["H", "2i", 0.3758, 0.9152, 0.7974], ["H", "2i", 0.377, 0.6332, 0.5647], ["H", "2i", 0.352, 0.3538, 0.4618], ["H", "2i", 0.4726, 0.6381, 0.9154], ["H", "2i", 0.4554, 0.1941, 0.8994], ["P", "2i", 0.2414, 0.0849, 0.137], ["O", "2i", 0.2248, 0.3653, 0.7635], ["O", "2i", 0.3426, 0.184, 0.0505], ["O", "2i", 0.3408, 0.6112, 0.31], ["N", "2i", 0.2816, 0.8863, 0.1364], ["N", "2i", 0.4477, 0.7941, 0.1665]], "relaxed_in": "r²SCAN+rVV10", "before_relaxation": {"source": "a measured one from the Crystallography Open Database", "space_group": "P-1", "cell": {"a": 8.201, "b": 8.709, "c": 11.279, "alpha": 78.41, "beta": 83.9, "gamma": 73.63}, "sites": [["C", "2i", 0.0214, 0.1533, 0.1131], ["C", "2i", 0.0372, 0.6946, 0.958], ["C", "2i", 0.0766, 0.4554, 0.7133], ["C", "2i", 0.0957, 0.9311, 0.829], ["C", "2i", 0.1141, 0.5743, 0.6275], ["C", "2i", 0.2115, 0.623, 0.9685], ["C", "2i", 0.2274, 0.9816, 0.3899], ["C", "2i", 0.2374, 0.9997, 0.5081], ["C", "2i", 0.2685, 0.0954, 0.2933], ["C", "2i", 0.2688, 0.8607, 0.8415], ["C", "2i", 0.2868, 0.1305, 0.5309], ["C", "2i", 0.2919, 0.5508, 0.6262], ["C", "2i", 0.317, 0.2271, 0.3171], ["C", "2i", 0.3262, 0.244, 0.4359], ["C", "2i", 0.3262, 0.7058, 0.9094], ["C", "2i", 0.3518, 0.42, 0.7119], ["C", "2i", 0.4714, 0.664, 0.2555], ["H", "2i", 0.0344, 0.5587, 0.2666], ["H", "2i", 0.0362, 0.6576, 0.5776], ["H", "2i", 0.0419, 0.3612, 0.9999], ["H", "2i", 0.0569, 0.0362, 0.7814], ["H", "2i", 0.1927, 0.8924, 0.3745], ["H", "2i", 0.2103, 0.9222, 0.5738], ["H", "2i", 0.2455, 0.8531, 0.0742], ["H", "2i", 0.2509, 0.5178, 0.0159], ["H", "2i", 0.2935, 0.1421, 0.6121], ["H", "2i", 0.3437, 0.3053, 0.2519], ["H", "2i", 0.3483, 0.9186, 0.8034], ["H", "2i", 0.3568, 0.6149, 0.5748], ["H", "2i", 0.3596, 0.3336, 0.4518], ["H", "2i", 0.4449, 0.6568, 0.9151], ["H", "2i", 0.4628, 0.1955, 0.8923], ["P", "2i", 0.2444, 0.0856, 0.1387], ["O", "2i", 0.2214, 0.3572, 0.7676], ["O", "2i", 0.342, 0.1847, 0.0532], ["O", "2i", 0.3526, 0.6176, 0.3105], ["N", "2i", 0.2883, 0.888, 0.1368], ["N", "2i", 0.4546, 0.7965, 0.1658]]}}, "values": {"formation_energy_eV_per_atom": -0.154, "energy_above_hull_meV_per_atom": 277, "cohesive_energy_eV_per_atom": 5.1, "band_gap_eV": 3.55, "gap_is_direct": true, "least_direct_gap_eV": 3.55, "density_g_per_cm3": 1.5, "volume_Å3_per_atom": 9.52, "magnetic_order": "none", "covalent_groups_of_non_metals_per_formula_unit": {"C17H15N2O3P": 1}, "dimensions_of_bonding": 0, "is_polar": false, "nearest_neighbours_Å": {"H–N": 1.02, "C–H": 1.08, "C–O": 1.23, "C–C": 1.36, "P–O": 1.49}, "neighbours": {"C1 and C9": "2 C at 1.40 Å (120° apart) and 1 P at 1.79 to 1.80 Å", "C2, C4, C5, C6, C7, C8, C10, C11, C12, C13, C14 and C15": "1 H at 1.08 to 1.09 Å and 2 C at 1.36 to 1.42 Å (C–C–C 106 to 120°)", "C3": "1 H at 1.08 Å, 1 O at 1.36 Å and 1 C at 1.36 Å (O–C–C 110°)", "C16": "2 C at 1.37 and 1.46 Å and 1 O at 1.37 Å", "C17": "1 O at 1.23 Å, 1 N at 1.37 Å and 1 C at 1.46 Å", "H1, H2, H3, H4, H5, H6, H8, H9, H10, H11, H12, H13 and H14": "1 C at 1.08 to 1.09 Å", "H7": "1 N at 1.02 Å", "H15": "1 N at 1.03 Å, facing 1 O at 1.82 Å (N–H···O 159°)", "P": "1 O at 1.49 Å, 1 N at 1.66 Å and 2 C at 1.79 and 1.80 Å", "O1": "2 C at 1.36 and 1.37 Å (107° apart)", "O2": "1 P at 1.49 Å", "O3": "1 C at 1.23 Å", "N1": "1 H at 1.02 Å, 1 N at 1.39 Å and 1 P at 1.66 Å (N–N–P 116°)", "N2": "1 H at 1.03 Å, 1 C at 1.37 Å and 1 N at 1.39 Å (C–N–N 118°)"}, "lowest_mixture_of_other_formulas": [{"formula": "C", "share_of_atoms": 0.395}, {"formula": "(NH4)4P2O7", "space_group": "C2/c", "share_of_atoms": 0.327, "formation_energy_eV_per_atom": -1.087, "structure_is_from": "the Materials Project"}, {"formula": "CH4", "space_group": "I-43m", "share_of_atoms": 0.263, "formation_energy_eV_per_atom": -0.258, "structure_is_from": "the Materials Project"}, {"formula": "PN2H", "space_group": "P2_12_12_1", "share_of_atoms": 0.015, "formation_energy_eV_per_atom": -0.521, "structure_is_from": "the Materials Project"}], "energy_above_that_mixture_meV_per_atom": 277}, "measured": ["Measured at 120 K: a = 8.201 Å, b = 8.709 Å, c = 11.279 Å, α = 78.41°, β = 83.90° and γ = 73.63° (Gholivand et al., RSC Adv., 2016; COD 7224160). The relaxed volume is 4.3% smaller. In the measured cell, the relaxed fractional coordinates put every atom but H within 0.13 Å of its measured place, and every H within 0.27 Å. A measured place of H is often rough, above all where it was found with X-rays, which hardly see H and put it too near the atom that it is bonded to."], "notes_on_the_results": {"notes": ["DFT reaches this structure both by itself and after a learned potential has taken the relaxation's first steps. No distortion of lower symmetry was looked for, except any that an order of spins or orbitals brings, so the crystal may be unstable against one.", "The strongest bonds, judged by their lengths, form separate C₁₇H₁₅PO₃N₂ groups, and the shortest contact between those is H–O at 1.82 Å. Between atoms other than H it is O–N at 2.80 Å.", "No moments survive from a start with parallel spins.", "The band gap is direct, at a point near k = (0.03, 0.36, −0.15). Here k is in the reciprocal axes of the conventional cell."]}, "run_times": {"relaxation_and_ground_state": ["The learned potential PET-MAD, first guess at the structure, which DFT may not use (76 atoms): 99 s on 4 vCPUs (AMD EPYC).", "r²SCAN+rVV10 single point, 2 runs (76 atoms, spin-polarised): 19 s (18 k-points) and 24 s (12 k-points) on 16 vCPUs (AMD EPYC).", "r²SCAN+rVV10 relaxation, 4 runs (76 atoms): from 12 s (18 k-points, 2 steps) to 44 s (12 k-points, 15 steps) on 16 vCPUs, summing to 2.0 min.", "r²SCAN+rVV10 single point with band energies, 3 runs (76 atoms, 18 k-points): from 15 s (bands at 15 k-points) to 47 s (bands at 95 k-points) on 16 vCPUs (AMD EPYC), summing to 93 s.", "Together these used 75 vCPU-minutes."]}}